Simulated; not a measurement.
{"formula": "LaAgAuGe2", "space_group": "I-4m2", "property": "plasma frequency and Fermi velocity", "method": {"name": "r²SCAN", "program": "The DFT code and BoltzTraP2 26.3.1", "known_error": "In our tests on 28 metals, its plasma frequencies missed the measured ones by 13% in the median and were mostly too high, most of all in the magnets Fe and FeSn, at 1.7 and 2.6 times the measured."}, "notes": ["BoltzTraP2 interpolated the bands from 180 irreducible k-points. The sums over the Fermi surface are at 300 K, without spin–orbit coupling. The plasma frequency is Drude's, unscreened. All electrons are taken to have one mean free path λ, which isn't calculated. Correlations that make electrons heavier are left out."], "values": {"plasma_frequency_eV": 4.46, "rms_fermi_velocity_1e5_m_per_s": 7.78, "resistivity_times_mean_free_path_1e-16_ohm_m2": 19.9}, "structure": {"cell": {"a": 4.398, "c": 10.785}, "sites": [["La", "2a", 0, 0, 0], ["Ag", "2c", 0, 0.5, 0.25], ["Au", "2d", 0, 0.5, 0.75], ["Ge", "4e", 0, 0, 0.3859]], "relaxed_in": "r²SCAN", "starting_structure": "a calculated one from the Open Quantum Materials Database"}, "ground_state": {"method": "r²SCAN", "program": "dft", "energy_above_hull_meV_per_atom": 0, "magnetic_order": "none"}, "notes_on_the_results": {"notes": ["On their own k-mesh, these sums have 0.26 states per eV and atom at the Fermi level.", "The resistivity times λ is 20.9 × 10⁻¹⁶ Ω m² in the ab plane and 18.1 along c, with a harmonic mean of 19.9."]}, "run_times": {"this_property": ["r²SCAN single point with band energies, 3 runs (5 atoms, 512 k-points): from 16 s (bands at 89 k-points) to 36 s (bands at 320 k-points) on 4 vCPUs (AMD EPYC), summing to 75 s.", "BoltzTraP2, band interpolation and Boltzmann transport, 2 runs (5 atoms, 3 bands): 7 s (89 irreducible k-points) and 9 s (180 irreducible k-points) on 4 vCPUs (AMD EPYC).", "Together these used 6.1 vCPU-minutes."]}}